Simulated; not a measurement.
{"formula": "LiMnNpO6", "space_group": "P4_2nm", "property": "refractive index and optical absorption", "method": {"name": "r²SCAN by independent particles, moved to HSE06's gap, without excitons, local fields, phonons or spin–orbit coupling", "program": "dft", "known_error": "We have no test on magnets, and in our tests on 54 other crystals with direct gaps over 1.2 eV, it missed the refractive index measured below the gap by 3% on average."}, "notes": ["Spin–orbit coupling, which is left out, narrows the band gap by an estimated 0.19 eV, and may move the onsets by as much.", "The onsets share the error of HSE06's gap. In our tests on 44 magnetic insulators of 3d metals, HSE06 missed the measured gap, mostly an edge of absorption, by 0.7 eV on average, and was usually too wide.", "Coordinates of k are in the reciprocal axes of the conventional cell.", "The remaining notes are on the crystal's structure and ground state.", "With spin–orbit coupling a gap in r²SCAN is usually too narrow, so it needn't be nearer the real one than the gap without.", "r²SCAN can choose the wrong magnetic order, or give one to a crystal that really has none."], "caution": "Some of these results are doubtful; see the notes after them.", "structure": {"cell": {"a": 4.659, "c": 9.045}, "sites": [["Li", "2a", 0, 0, 0], ["Mn", "2a", 0, 0, 0.3266], ["Np", "2a", 0, 0, 0.6645], ["O", "4c", 0.1839, 0.1839, 0.4882], ["O", "4c", 0.1927, 0.1927, 0.1757], ["O", "4c", 0.2092, 0.2092, 0.8247]], "relaxed_in": "r²SCAN", "starting_structure": "a calculated one from the Alexandria database"}, "values": {"refractive_index_at_long_wavelengths": 2.58, "electronic_permittivity": 6.66, "refractive_index_at_589_nm": 2.8, "refractive_index_at_589_nm_by_polarisation": {"across c": 2.77, "along c": 2.84}, "birefringence_at_long_wavelengths": 0.091, "birefringence_at_589_nm": 0.072, "abbe_number": null, "onset_of_direct_absorption_at_1_per_μm_eV": 2.64, "onset_above_band_gap_eV": 0.26, "onset_of_direct_absorption_at_10_per_μm_eV": 3.2, "direct_absorption_at_589_nm_per_μm": 0, "efficiency_of_an_ideal_solar_cell_0.5_μm_thick_by_direct_absorption_percent": 8.5}, "ground_state": {"method": "r²SCAN", "program": "dft", "energy_above_hull_meV_per_atom": 99, "magnetic_order": "antiferromagnetic"}, "notes_on_the_results": {"notes": ["Every transition is moved up by 1.52 eV, which makes the least direct gap 2.63 eV, as in HSE06. The band gap in HSE06 is 2.38 eV, and without phonons nothing is absorbed between the two.", "The transition across r²SCAN's least direct gap, at a point near k = (0.1, 0.1, 0), is weak: its Kane energy 2|p|²/m is 0.03 eV, as a mean over polarisations (0.04 across c and 0.00 along c). That is summed over the 2 transitions within about 0.03 eV of the lowest. No transition at that point up to 3.0 eV higher has a mean Kane energy of 1 eV.", "The polarisations' onsets lie close together: their spread, from where one reaches 1 per μm to where all do, is 0.06 eV.", "Up to 10 eV, the mean ε₂, smoothed by 0.1 eV, has a peak of 8.2 at 4.4 eV.", "The mean index rises by 0.2433 from 656 to 486 nm, for an Abbe number of 7.4, which doesn't count, since the crystal absorbs at or near those wavelengths.", "Sunlight (AM1.5G) offers 7.8 mA/cm² above the band gap of 2.38 eV, of which a film 500 nm thick on a mirror, with no reflection at its front, absorbs 4.5 by direct transitions. With only the radiative loss of a perfect absorber with that gap, a film's efficiency would be 8.5%. That is as uncertain as the absorption near the edge.", "The shift exceeds the gap that it corrects, so the strength of the absorption near the edge is uncertain. Where that absorption is strong, the index is uncertain too, even at long wavelengths. In a magnet one shift for all transitions is crude, and those within an ion's own shell, which colour many such crystals, are missing. If p, d or f levels of Np form a band edge, spin–orbit coupling mixes them, which can brighten a weak or forbidden transition, though not one that parity forbids. r²SCAN misplaces the f levels of Np, so the transitions from or to them are unreliable.", "The remaining notes are on the crystal's structure and ground state.", "Without a U, the gap in r²SCAN of a compound with moments on an open d shell can be several times too narrow."]}, "run_times": {"this_property": ["HSE06 single point with band energies (18 atoms, 75 k-points, bands at 7 k-points, spin-polarised): 10 min on 16 vCPUs (Intel Xeon).", "r²SCAN single point with independent-particle optics, 2 runs (18 atoms, 192 k-points, spin-polarised): 27 s (1 k-point for the optics, 57 empty bands) and 16 min (81 empty bands, k·p interpolation between the k-points) on 16 vCPUs.", "Together these used 7.0 vCPU-hours."]}}